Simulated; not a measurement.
{"formula": "HfTiB4", "space_group": "P6/mmm", "property": "electric field gradients and quadrupole couplings", "method": {"name": "r²SCAN", "program": "dft", "known_error": "In our tests on 74 crystals, 83 quadrupole couplings of various elements lay typically 10% from the measured ones, and within 25% four times in five, though small ones can be far off."}, "notes": ["The gradients are for atoms at rest. Vzz is the tensor's principal value of largest size. A coupling is the size of eQVzz/h, for the isotope's tabulated quadrupole moment Q (Stone, IAEA, INDC(NDS)-0833, 2021).", "Spin–orbit coupling is left out, which can move the gradients at and beside Hf. In our tests it moved some heavy elements' by next to nothing, and Bi's in Bi₂Se₃ by over half."], "caution": "Some of these results are doubtful; see the notes after them.", "structure": {"cell": {"a": 3.084, "c": 6.704}, "sites": [["Hf", "1a", 0, 0, 0], ["Ti", "1b", 0, 0, 0.5], ["B", "4h", "1/3", "2/3", 0.2625]], "relaxed_in": "r²SCAN", "starting_structure": "a calculated one from the Materials Project"}, "values": {"sites": {"Hf": {"Vzz_1e21_V_per_m2": 11.4, "asymmetry": 0.0, "isotope": "177Hf", "quadrupole_coupling_size_MHz": 932, "highest_NQR_line_MHz": 200}, "Ti": {"Vzz_1e21_V_per_m2": 1.64, "asymmetry": 0.0, "isotope": "49Ti", "quadrupole_coupling_size_MHz": 9.82, "highest_NQR_line_MHz": 2.1}, "B": {"Vzz_1e21_V_per_m2": 0.19, "asymmetry": 0.0, "Vzz_axis": "along c", "isotope": "11B", "quadrupole_coupling_size_MHz": 0.185, "highest_NQR_line_MHz": 0.092}}}, "ground_state": {"method": "r²SCAN", "program": "dft", "energy_above_hull_meV_per_atom": 12, "magnetic_order": "none"}, "notes_on_the_results": {"notes": ["By Löwdin's projections, B's p orbital along the axis of Vzz holds 0.92 electrons, and the two across it 0.86 each on average. These counts move charge from anions to cations, so they compare only between sites with like neighbours, and to about 0.03 electron. In our tests an imbalance of under 0.2 electron followed the gradient poorly.", "At Hf and Ti, a coarser mesh of k-points may change the gradient by up to a quarter, or by 0.04 × 10²¹ V/m² where it is small."]}, "run_times": {"this_property": ["r²SCAN single point with electric field gradients, 2 runs (6 atoms): 9 s (4,410 k-points) and 13 s (8,112 k-points) on 4 vCPUs (AMD EPYC).", "r²SCAN single point (6 atoms, 2,048 k-points): 10 s on 4 vCPUs (AMD EPYC).", "Together these used 2.1 vCPU-minutes."]}}